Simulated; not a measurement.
{"formula": "GeP", "space_group": "R3m", "property": "Bader charges", "method": {"name": "r²SCAN+rVV10, with Bader's analysis of the density", "program": "our DFT code", "known_error": "In our tests on over 100 crystals, our DFT code's and VASP's mean charges of an element differed by 0.01 e in the median, and by about 0.3 e at most, in perchlorates, where our DFT code's match a calculation with all the electrons."}, "notes": ["A Bader charge is not an oxidation state: in a salt it's usually smaller, and in an alloy it also counts how the atoms share the space.", "Our own script averages the atoms' charges, and gives any maximum of the density on a bond between two like atoms of a non-metal or metalloid to those atoms.", "Electrons between the atoms, as in an electride, count as an atom's unless the density has a maximum there."], "caution": "The crystal's structure or ground state is in some doubt; see the notes after the results.", "values": {"mean_charges_e": {"Ge": 0.51, "P": -0.51}, "mean_basin_volumes_Å3": {"Ge": 18.0, "P": 25.9}}, "structure": {"cell": {"a": 3.618, "c": 23.206}, "sites": [["Ge", "3a", 0, 0, 0], ["Ge", "3a", 0, 0, 0.1061], ["P", "3a", 0, 0, 0.2881], ["P", "3a", 0, 0, 0.4847]], "relaxed_in": "r²SCAN+rVV10", "starting_structure": "a calculated one from the Alexandria database"}, "ground_state": {"method": "r²SCAN+rVV10", "program": "our DFT code", "energy_above_hull_meV_per_atom": 8, "magnetic_order": "none"}, "notes_on_the_results": {"notes": ["The remaining notes are on the crystal's structure and ground state.", "The crystal lies 8 meV per atom above another structure of this formula, a measured one (COD 1562070) in space group C2/m.", "The ground state's bands, in r²SCAN+rVV10, touch or overlap only slightly, and that functional can close a real gap."]}, "run_times": {"this_property": ["Our DFT code, r²SCAN+rVV10 single point with Bader charges (4 atoms, 2,700 k-points): 32 s on 4 vCPUs (AMD EPYC)."]}}